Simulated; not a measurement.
{"formula": "Ge(TeO3)2", "space_group": "P2_1/c", "property": "shifts of the vibrations at Γ with pressure", "method": {"name": "harmonic modes at Γ, from force constants by perturbation theory in r²SCAN, in cells with 2% less and more volume, with the shape and atoms relaxed", "program": "The DFT code, with our own scripts for the modes and their slopes", "known_error": "In our tests on 14 insulators without moments, half of 62 measured slopes, all under 10 cm⁻¹ per GPa, were met within 0.4, and nine in ten within 1.1."}, "notes": ["A Grüneisen parameter is −d ln ν/d ln V, and a slope is that times the frequency over the bulk modulus, both at zero pressure and 0 K.", "In our tests, two codes' Grüneisen parameters differed by up to 0.15 for lines above 170 cm⁻¹, and mostly by up to 0.4 for those from 90 to 150, and none under 90 was compared. For a line near 90 cm⁻¹ that pressure softens fast, they were −5.9 and −4.4.", "Polar modes are taken at their transverse frequencies.", "The cell's angles change too, so the axes' changes needn't add up to the volume's.", "The values leave out spin–orbit coupling.", "The remaining notes are on the crystal's structure and ground state.", "The gap in r²SCAN is typically 20 to 30% too narrow, by our tests."], "structure": {"cell": {"a": 5.249, "b": 7.129, "c": 8.955, "beta": 124.51}, "sites": [["Ge", "2a", 0, 0, 0], ["Te", "4e", 0.3, 0.1565, 0.7804], ["O", "4e", 0.1867, 0.0877, 0.2383], ["O", "4e", 0.2742, 0.7076, 0.588], ["O", "4e", 0.2882, 0.1477, 0.9887]], "relaxed_in": "r²SCAN", "starting_structure": "a measured one from the Crystallography Open Database"}, "values": {"highest_mode_slope_cm-1_per_GPa": -4.5, "highest_mode_gruneisen_parameter": -0.2, "least_gruneisen_parameter_of_modes_from_50_cm-1": -0.23, "modes": [{"frequency_cm-1": 63, "symmetry": "Ag", "allowed_in": "Raman", "gruneisen_parameter": 0.6, "slope_cm-1_per_GPa": 1.1, "kinetic_energy_and_motion": "Te 73%, O 27%"}, {"frequency_cm-1": 74, "symmetry": "Au", "allowed_in": "infrared", "gruneisen_parameter": 0.2, "slope_cm-1_per_GPa": 0.5, "kinetic_energy_and_motion": "Te 62%, Ge 19%, O 18%"}, {"frequency_cm-1": 103, "symmetry": "Au", "allowed_in": "infrared", "gruneisen_parameter": 0.5, "slope_cm-1_per_GPa": 1.3, "kinetic_energy_and_motion": "Te 76%"}, {"frequency_cm-1": 104, "symmetry": "Ag", "allowed_in": "Raman", "gruneisen_parameter": 1.5, "slope_cm-1_per_GPa": 4.3, "kinetic_energy_and_motion": "Te 81%, O 19%"}, {"frequency_cm-1": 106, "symmetry": "Bg", "allowed_in": "Raman", "gruneisen_parameter": 1.8, "slope_cm-1_per_GPa": 5.5, "kinetic_energy_and_motion": "Te 77%, O 23%"}, {"frequency_cm-1": 120, "symmetry": "Bu", "allowed_in": "infrared", "gruneisen_parameter": 0.4, "slope_cm-1_per_GPa": 1.5, "kinetic_energy_and_motion": "Te 75%"}, {"frequency_cm-1": 136, "symmetry": "Bg", "allowed_in": "Raman", "gruneisen_parameter": 0.5, "slope_cm-1_per_GPa": 1.9, "kinetic_energy_and_motion": "Te 67%, O 33%"}, {"frequency_cm-1": 144, "symmetry": "Ag", "allowed_in": "Raman", "gruneisen_parameter": 1.4, "slope_cm-1_per_GPa": 5.7, "kinetic_energy_and_motion": "Te 66%, O 34%"}, {"frequency_cm-1": 147, "symmetry": "Bg", "allowed_in": "Raman", "gruneisen_parameter": 1.4, "slope_cm-1_per_GPa": 5.6, "kinetic_energy_and_motion": "Te 85%, O 15%"}, {"frequency_cm-1": 152, "symmetry": "Bu", "allowed_in": "infrared", "gruneisen_parameter": 0.0, "slope_cm-1_per_GPa": 0.0, "kinetic_energy_and_motion": "O 46%, Ge 40%"}, {"frequency_cm-1": 183, "symmetry": "Bg", "allowed_in": "Raman", "gruneisen_parameter": 0.73, "slope_cm-1_per_GPa": 3.8, "kinetic_energy_and_motion": "O 78%, Te 22%"}, {"frequency_cm-1": 195, "symmetry": "Au", "allowed_in": "infrared", "gruneisen_parameter": 0.46, "slope_cm-1_per_GPa": 2.5, "kinetic_energy_and_motion": "O 58%, Ge 22%, Te 20%"}, {"frequency_cm-1": 197, "symmetry": "Ag", "allowed_in": "Raman", "gruneisen_parameter": 1.06, "slope_cm-1_per_GPa": 5.8, "kinetic_energy_and_motion": "O 67%, Te 33%"}, {"frequency_cm-1": 208, "symmetry": "Au", "allowed_in": "infrared", "gruneisen_parameter": 0.13, "slope_cm-1_per_GPa": 0.8, "kinetic_energy_and_motion": "O 40%, Ge 33%, Te 27%"}, {"frequency_cm-1": 217, "symmetry": "Bu", "allowed_in": "infrared", "gruneisen_parameter": 0.62, "slope_cm-1_per_GPa": 3.8, "kinetic_energy_and_motion": "O 57%, Te 26%, Ge 16%"}, {"frequency_cm-1": 228, "symmetry": "Au", "allowed_in": "infrared", "gruneisen_parameter": 0.54, "slope_cm-1_per_GPa": 3.5, "kinetic_energy_and_motion": "Ge 49%, O 41%"}, {"frequency_cm-1": 239, "symmetry": "Bu", "allowed_in": "infrared", "gruneisen_parameter": 0.79, "slope_cm-1_per_GPa": 5.3, "kinetic_energy_and_motion": "O 88%"}, {"frequency_cm-1": 264, "symmetry": "Bg", "allowed_in": "Raman", "gruneisen_parameter": 1.13, "slope_cm-1_per_GPa": 8.4, "kinetic_energy_and_motion": "O 91%"}, {"frequency_cm-1": 267, "symmetry": "Au", "allowed_in": "infrared", "gruneisen_parameter": 0.58, "slope_cm-1_per_GPa": 4.4, "kinetic_energy_and_motion": "O 73%, Ge 26%"}, {"frequency_cm-1": 286, "symmetry": "Bu", "allowed_in": "infrared", "gruneisen_parameter": 0.48, "slope_cm-1_per_GPa": 3.8, "kinetic_energy_and_motion": "Ge 53%, O 25%, Te 23%"}, {"frequency_cm-1": 304, "symmetry": "Ag", "allowed_in": "Raman", "gruneisen_parameter": 0.51, "slope_cm-1_per_GPa": 4.4, "kinetic_energy_and_motion": "O 91%"}, {"frequency_cm-1": 306, "symmetry": "Bu", "allowed_in": "infrared", "gruneisen_parameter": 0.25, "slope_cm-1_per_GPa": 2.1, "kinetic_energy_and_motion": "O 65%, Ge 29%"}, {"frequency_cm-1": 307, "symmetry": "Au", "allowed_in": "infrared", "gruneisen_parameter": 0.52, "slope_cm-1_per_GPa": 4.5, "kinetic_energy_and_motion": "O 56%, Ge 40%"}, {"frequency_cm-1": 316, "symmetry": "Bu", "allowed_in": "infrared", "gruneisen_parameter": 0.53, "slope_cm-1_per_GPa": 4.7, "kinetic_energy_and_motion": "Ge 56%, O 43%"}, {"frequency_cm-1": 340, "symmetry": "Ag", "allowed_in": "Raman", "gruneisen_parameter": 0.44, "slope_cm-1_per_GPa": 4.2, "kinetic_energy_and_motion": "O 96%"}, {"frequency_cm-1": 341, "symmetry": "Au", "allowed_in": "infrared", "gruneisen_parameter": 0.38, "slope_cm-1_per_GPa": 3.6, "kinetic_energy_and_motion": "O 63%, Ge 31%"}, {"frequency_cm-1": 379, "symmetry": "Bg", "allowed_in": "Raman", "gruneisen_parameter": 0.5, "slope_cm-1_per_GPa": 5.3, "kinetic_energy_and_motion": "O 97%"}, {"frequency_cm-1": 436, "symmetry": "Ag", "allowed_in": "Raman", "gruneisen_parameter": 0.35, "slope_cm-1_per_GPa": 4.3, "kinetic_energy_and_motion": "O 95%"}, {"frequency_cm-1": 446, "symmetry": "Bg", "allowed_in": "Raman", "gruneisen_parameter": 0.59, "slope_cm-1_per_GPa": 7.4, "kinetic_energy_and_motion": "O 92%"}, {"frequency_cm-1": 447, "symmetry": "Ag", "allowed_in": "Raman", "gruneisen_parameter": 0.7, "slope_cm-1_per_GPa": 8.8, "kinetic_energy_and_motion": "O 98%; stretches Ge–O"}, {"frequency_cm-1": 474, "symmetry": "Bg", "allowed_in": "Raman", "gruneisen_parameter": 0.81, "slope_cm-1_per_GPa": 10.8, "kinetic_energy_and_motion": "O 97%"}, {"frequency_cm-1": 485, "symmetry": "Bu", "allowed_in": "infrared", "gruneisen_parameter": 0.41, "slope_cm-1_per_GPa": 5.6, "kinetic_energy_and_motion": "O 83%"}, {"frequency_cm-1": 493, "symmetry": "Au", "allowed_in": "infrared", "gruneisen_parameter": 0.69, "slope_cm-1_per_GPa": 9.5, "kinetic_energy_and_motion": "O 74%, Ge 21%; stretches Ge–O"}, {"frequency_cm-1": 505, "symmetry": "Bu", "allowed_in": "infrared", "gruneisen_parameter": 0.71, "slope_cm-1_per_GPa": 10.0, "kinetic_energy_and_motion": "O 79%, Ge 18%; stretches Ge–O"}, {"frequency_cm-1": 509, "symmetry": "Ag", "allowed_in": "Raman", "gruneisen_parameter": 0.53, "slope_cm-1_per_GPa": 7.6, "kinetic_energy_and_motion": "O 91%"}, {"frequency_cm-1": 517, "symmetry": "Au", "allowed_in": "infrared", "gruneisen_parameter": 0.71, "slope_cm-1_per_GPa": 10.4, "kinetic_energy_and_motion": "O 85%; stretches Ge–O"}, {"frequency_cm-1": 543, "symmetry": "Bg", "allowed_in": "Raman", "gruneisen_parameter": 0.46, "slope_cm-1_per_GPa": 7.1, "kinetic_energy_and_motion": "O 94%; stretches Ge–O"}, {"frequency_cm-1": 551, "symmetry": "Au", "allowed_in": "infrared", "gruneisen_parameter": 0.62, "slope_cm-1_per_GPa": 9.6, "kinetic_energy_and_motion": "O 77%, Ge 17%; stretches Ge–O"}, {"frequency_cm-1": 554, "symmetry": "Bu", "allowed_in": "infrared", "gruneisen_parameter": 0.56, "slope_cm-1_per_GPa": 8.7, "kinetic_energy_and_motion": "O 75%, Ge 17%; stretches Ge–O"}, {"frequency_cm-1": 640, "symmetry": "Ag", "allowed_in": "Raman", "gruneisen_parameter": 0.03, "slope_cm-1_per_GPa": 0.6, "kinetic_energy_and_motion": "O 93%; stretches Te–O"}, {"frequency_cm-1": 650, "symmetry": "Bg", "allowed_in": "Raman", "gruneisen_parameter": 0.09, "slope_cm-1_per_GPa": 1.7, "kinetic_energy_and_motion": "O 92%; stretches Te–O"}, {"frequency_cm-1": 661, "symmetry": "Bu", "allowed_in": "infrared", "gruneisen_parameter": -0.12, "slope_cm-1_per_GPa": -2.2, "kinetic_energy_and_motion": "O 94%; stretches Te–O"}, {"frequency_cm-1": 662, "symmetry": "Ag", "allowed_in": "Raman", "gruneisen_parameter": 0.12, "slope_cm-1_per_GPa": 2.2, "kinetic_energy_and_motion": "O 92%; stretches Te–O"}, {"frequency_cm-1": 671, "symmetry": "Au", "allowed_in": "infrared", "gruneisen_parameter": -0.13, "slope_cm-1_per_GPa": -2.4, "kinetic_energy_and_motion": "O 92%; stretches Te–O"}, {"frequency_cm-1": 699, "symmetry": "Au", "allowed_in": "infrared", "gruneisen_parameter": 0.01, "slope_cm-1_per_GPa": 0.1, "kinetic_energy_and_motion": "O 94%; stretches Te–O"}, {"frequency_cm-1": 701, "symmetry": "Bu", "allowed_in": "infrared", "gruneisen_parameter": -0.02, "slope_cm-1_per_GPa": -0.3, "kinetic_energy_and_motion": "O 94%; stretches Te–O"}, {"frequency_cm-1": 757, "symmetry": "Bg", "allowed_in": "Raman", "gruneisen_parameter": -0.05, "slope_cm-1_per_GPa": -1.1, "kinetic_energy_and_motion": "O 94%; stretches Te–O"}, {"frequency_cm-1": 777, "symmetry": "Bu", "allowed_in": "infrared", "gruneisen_parameter": -0.15, "slope_cm-1_per_GPa": -3.2, "kinetic_energy_and_motion": "O 94%; stretches Te–O"}, {"frequency_cm-1": 792, "symmetry": "Au", "allowed_in": "infrared", "gruneisen_parameter": -0.07, "slope_cm-1_per_GPa": -1.5, "kinetic_energy_and_motion": "O 94%; stretches Te–O"}, {"frequency_cm-1": 794, "symmetry": "Ag", "allowed_in": "Raman", "gruneisen_parameter": -0.23, "slope_cm-1_per_GPa": -5.0, "kinetic_energy_and_motion": "O 96%; stretches Te–O and Ge–O"}, {"frequency_cm-1": 795, "symmetry": "Bg", "allowed_in": "Raman", "gruneisen_parameter": -0.2, "slope_cm-1_per_GPa": -4.5, "kinetic_energy_and_motion": "O 94%; stretches Te–O"}], "bulk_modulus_GPa": 36, "percent_change_of_axes_for_1_percent_of_volume": {"a": 0.14, "b": 0.5, "c": 0.36}}, "ground_state": {"method": "r²SCAN", "program": "dft", "energy_above_hull_meV_per_atom": 0, "magnetic_order": "none"}, "notes_on_the_results": {"notes": ["A separate calculation of its harmonic spectrum, by frozen waves, found no imaginary mode at its own wavevectors."]}, "run_times": {"this_property": ["r²SCAN relaxation in a fixed cell, 9 runs (18 atoms, 144 k-points): from 14 s (3 steps) to 64 s (6 steps) on 16 vCPUs, summing to 3.7 min.", "r²SCAN DFPT Γ-point phonons with their ground state, 3 runs (18 atoms, 36 k-points): 33 to 44 s each on 16 vCPUs (AMD EPYC), summing to 1.9 min.", "Together these used 89 vCPU-minutes."]}}